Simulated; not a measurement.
{"formula": "BaCaAgF7", "space_group": "P2_1/c", "property": "electric field gradients and quadrupole couplings", "method": {"name": "r²SCAN", "program": "dft", "known_error": "In our tests on 74 crystals, none a known magnet or with a U, 83 quadrupole couplings lay typically 10% from the measured ones, but small ones can be far off, and in four salts with nearly degenerate d orbitals Fe's Mössbauer splittings were mostly 1.6 to 3 times too large."}, "notes": ["The gradients are for atoms at rest. Vzz is the tensor's principal value of largest size. A coupling is the size of eQVzz/h, for the isotope's tabulated quadrupole moment Q (Stone, IAEA, INDC(NDS)-0833, 2021). A site's number counts its element's sites in the structure's order.", "The gradients are those of the magnetic state, whose order, uneven filling of the orbitals or slight distortion can give a site a gradient or an asymmetry that the structure's symmetry forbids. Where it makes a site's atoms differ, the largest is given. An NQR line leaves out the hyperfine field of that order, which would split it.", "The remaining notes are on the crystal's structure and ground state.", "r²SCAN can choose the wrong magnetic order, or give one to a crystal that really has none."], "caution": "The crystal's structure or ground state is in some doubt; see the notes after the results.", "structure": {"cell": {"a": 5.692, "b": 10.957, "c": 9.592, "beta": 91.37}, "sites": [["Ag", "4e", 0.1944, 0.1558, 0.2957], ["Ba", "4e", 0.2742, 0.6526, 0.5225], ["Ca", "4e", 0.2941, 0.0721, 0.6408], ["F", "4e", 0.0016, 0.1941, 0.7239], ["F", "4e", 0.0836, 0.0536, 0.1268], ["F", "4e", 0.1112, 0.6088, 0.102], ["F", "4e", 0.2846, 0.2386, 0.4829], ["F", "4e", 0.3442, 0.0074, 0.3993], ["F", "4e", 0.4123, 0.017, 0.8519], ["F", "4e", 0.4958, 0.2455, 0.2245]], "relaxed_in": "r²SCAN", "starting_structure": "a calculated one from the Alexandria database"}, "values": {"sites": {"Ag": {"Vzz_1e21_V_per_m2": -3.41, "asymmetry": 0.13}, "Ba": {"Vzz_1e21_V_per_m2": 5.75, "asymmetry": 0.57, "Vzz_axis": "at 64° to its shortest bond (to F)", "isotope": "137Ba", "quadrupole_coupling_size_MHz": 32.8, "highest_NQR_line_MHz": 17.3}, "Ca": {"Vzz_1e21_V_per_m2": 2.07, "asymmetry": 0.37, "isotope": "43Ca", "quadrupole_coupling_size_MHz": 2.04, "highest_NQR_line_MHz": 0.432}, "F1": {"Vzz_1e21_V_per_m2": 12.5, "asymmetry": 0.09}, "F2": {"Vzz_1e21_V_per_m2": 14.2, "asymmetry": 0.17}, "F3": {"Vzz_1e21_V_per_m2": 12.3, "asymmetry": 0.23}, "F4": {"Vzz_1e21_V_per_m2": 12.2, "asymmetry": 0.03}, "F5": {"Vzz_1e21_V_per_m2": 12.1, "asymmetry": 0.16}, "F6": {"Vzz_1e21_V_per_m2": -1.68, "asymmetry": 0.63}, "F7": {"Vzz_1e21_V_per_m2": 12.7, "asymmetry": 0.07}}}, "ground_state": {"method": "r²SCAN", "program": "dft", "energy_above_hull_meV_per_atom": 48, "magnetic_order": "antiferromagnetic"}, "notes_on_the_results": {"notes": ["The remaining notes are on the crystal's structure and ground state.", "Without a U, the gap in r²SCAN of a compound with moments on an open d shell can be several times too narrow."]}, "run_times": {"this_property": ["r²SCAN single point with electric field gradients (40 atoms, 72 k-points, spin-polarised): 3.5 min on 16 vCPUs (Intel Xeon)."]}}